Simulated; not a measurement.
{"defect": "As in place of Ga (an antisite)", "place": "5.0 Å into the In₀.₅Ga₀.₅As from interface 2, the lower (110) face of In₀.₅Ga₀.₅As under Al₂O₃", "stack": "Al₂O₃ on In₀.₅Ga₀.₅As(110)", "series": ["As on the Ga site of In₀.₅Ga₀.₅As in a stack of Al₂O₃ on In₀.₅Ga₀.₅As(110), by its depth at interface 2, the lower (110) face of In₀.₅Ga₀.₅As under Al₂O₃"], "model": "The clean cell has 262 atoms and is 11.8 × 12.5 Å in the plane. It repeats 18 Å of In₀.₅Ga₀.₅As and 12 Å of amorphous Al₂O₃, with no vacuum. The cell is a periodic stack of 18 Å of In₀.₅Ga₀.₅As(110), at its own r²SCAN lattice in the plane, and 12 Å of amorphous Al₂O₃, of about 3.2 g/cm³. The alloy is ordered, with In and Ga in alternate (110) planes, and Ga in the outer ones. The channel's two faces have 8 Ga–O, 4 As–Al, 2 Ga–H and 2 As–H bonds. The film has just enough oxygen to close every shell. The learned potentials NEP89 and PET-MAD melted the film and cooled it over about 110 ps, with restraints that kept the faces' chosen bonds, the layers and a small dipole, and kept it from crystallising. It was chosen from several such quenches for a clean gap and a weak field in the channel, in r²SCAN. r²SCAN made and undid 12 defects in it, to let it settle, and relaxed its atoms and its period. A real interface has many local structures, and this is only one model. Its faces' As was allowed to bond to the film's metal but not to O, which sets a large dipole. Six As and two Ga atoms there are threefold. In HSE06 the film's bands, and probably its defects' levels with them, lie 1.5 eV lower against the channel than on a cation-terminated (001) face, and the barrier for electrons is 1.2 eV in place of 2.8. Measured barriers are nearer the latter.", "method": "Plane-wave PAW DFT in our DFT code, with waves that fade out about a cutoff of 510 eV and end at 561, the one k-point (¼, ¼, ¼) and 0.01 eV of Gaussian smearing. The meta-GGA r²SCAN and the screened hybrid HSE06 each relaxed all the atoms, at a fixed lattice. The learned potential PET-MAD, which knows no charge, relaxed 46 starts near this site and proposed 16 forms. Rough neutral single points, and then the relaxed states' orbitals, suggested which charges could be stable with the Fermi level between about -0.3 and 1.1 eV on HSE06's scale below. No charge past ±4 was tried, nor past ±2 in a cell that differs from the clean one only by an O atom or an added H. r²SCAN relaxed the likeliest forms, and some that were built by rule, with the charge +2, +1, 0, −1 or −2. In each charge that it held, it also relaxed any new form among the lowest two that another learned potential found from those forms and 32 or more distortions. That search had two rounds, whose starts and forms are counted together, repeats included. The second had more and other distortions, and handed up to twice as many forms to r²SCAN. HSE06 relaxed the lowest of them and further starts, with the charge +2, +1, 0, −1 or −2. Each charge's lowest state was then solved again, in every functional, with a free spin and a search for lower electronic states. A charge counts only if it stays at the defect. Its periodic images are removed by this study's own solution of Komsa and Pasquarello's model, with a Gaussian charge and a fitted dipole between layers of calculated permittivity, lined up at the far atoms. As a check, HSE06 relaxed each state again in a cell of twice the area, without that search. A layer's band edges are calculated apart, in the same functional on a k-mesh, and lined up by the potential at its inner atoms. They are the bulk material's, and lack a thin layer's confinement, though a monolayer's are those of the lone sheet. A crystal's have r²SCAN's shift from spin–orbit coupling, which nothing else has, and a glass's lie in the tails of its bands. No energy has vibrations or temperature.", "known_errors": "Against 10 measured levels of dangling bonds at Si and SiC under SiO₂, HSE06 was 0.58 eV off on average (28% of the gap). That failed our check, as it did no better between like cases than predicting no change. On Si its +1/0 levels were on average 0.31 eV too low (28%), and its 0/−1 levels 0.13 eV too high (12%). On SiC those of a C adatom over a second-layer C, which may not be the measured centre, were 2.01 eV too high (62%). Against 46 measured levels of main-group defects in bulk crystals, placed in the middle of such stacks' channels, HSE06 gave a value for 43, and was 0.13 eV off on average (7% of the gap). That missed our marks, but beat predicting no change between like cases. Against 24 measured levels of transition metals placed likewise, HSE06 was 0.18 eV off on average (13% of the gap). That passed our check. Against 9 measured levels in insulators, which are less surely assigned, HSE06 gave a value for 7, and was 0.54 eV off on average (8% of the insulator's calculated gap), mostly too low. That missed our marks, but beat predicting no change between like cases. Against 36 measured valence offsets at insulators, HSE06 was 0.73 eV off on average (36% of their size), mostly too low. That missed our marks, but beat predicting no change between like cases. HSE06's isotropic hyperfine couplings were a median of 22% from 9 measured ones. That missed our marks, but beat predicting no change between like cases. This stack's HSE06 barrier for holes from In₀.₅Ga₀.₅As into amorphous Al₂O₃, as a mean over its interfaces, is 1.04 eV (39%) over one laboratory's measurement. This stack's HSE06 barrier for electrons from the valence edge of In₀.₅Ga₀.₅As into amorphous Al₂O₃, as a mean over its interfaces, is 1.63 eV (48%) under the median of 2 laboratories' measurements. A 4×4 k-mesh moved r²SCAN's formation energies of seven defects by up to 0.03 eV (about 1%) in a stack on Si that is 12 Å wide, and a Si vacancy's by 0.18 eV (about 5%) in one of 11 Å. The search for forms had one round unless the method says two, and it can miss a lower one, above all in a glass. After one round, a harder search put some charge over 0.1 eV lower in r²SCAN in 18 of 70 random defects, by 0.55 eV on average (19% of those formation energies) and up to 1.3. After two, a third round did so in 8 of 50 others, by 0.47 eV on average (23% of those formation energies) and up to 1.0. A state with fewer than two unpaired electrons had our DFT code's light search for lower electronic states, and its standard one lowered none of 180 such states. In 139 defects, VASP's r²SCAN levels on the same structures differed by 0.02 eV on average (0.8% of the first layer's HSE06 gap).", "conventions": "Edges, levels and orbitals count from each functional's own valence edge of In₀.₅Ga₀.₅As, where that layer comes nearest to the defect. A formation energy has the Fermi level there, and exchanges atoms with grey As and α-Ga. A solid element has its r²SCAN structure, with rVV10 for As, a dense k-mesh, and no spin unless it's Cr, Mn, Fe, Co or Ni. A hybrid's energy for a metal is a doubtful zero, as the program often warned there of an unstable state, and its search lowered Co and Ni by 0.1 to 0.3 eV an atom. Atoms keep their numbers in the clean stack. The near atoms' places count from the defect's centre, with z across the layers. Each is at its periodic image nearest that, so a bond may cross the cell's edge. An IAO charge is an atom's charge in our DFT code's intrinsic atomic orbitals. A distortion includes any shift of whole layers against each other, which so small a cell can exaggerate.", "the_site_in_the_clean_stack_in_HSE06": {"atoms": [{"atom": "Ga33", "bonds_angstrom": ["As 2.476", "As 2.490", "As 2.494", "As 2.506"], "bond_angles_degrees": [107.2, 107.3, 107.9, 109.0, 112.2, 113.3], "iao_charge": 0.11}]}, "band_edges_eV": {"HSE06": {"In₀.₅Ga₀.₅As": {"valence": 0.0, "conduction": 0.52}, "amorphous Al₂O₃": {"valence": -3.33, "conduction": 2.11}}, "HISS": {"In₀.₅Ga₀.₅As": {"valence": 0.0, "conduction": 0.84}, "amorphous Al₂O₃": {"valence": -3.88, "conduction": 2.63}}, "TASK": {"In₀.₅Ga₀.₅As": {"valence": 0.0, "conduction": 0.83}, "amorphous Al₂O₃": {"valence": -2.91, "conduction": 3.2}}, "r²SCAN": {"In₀.₅Ga₀.₅As": {"valence": 0.0, "conduction": 0.19}, "amorphous Al₂O₃": {"valence": -2.68, "conduction": 1.69}}, "G₀W₀ from HSE06, in the bulk crystal, on HSE06's scale, with no like correction to the defect's levels": {"known_error": "G₀W₀'s edges aren't shown to be better than the hybrids'. It has no vertex terms or vibrations, its gap of Si is 1.41 eV, or 26% over the 1.12 measured at room temperature, and a start from r²SCAN made seven crystals' gaps 6 to 15% narrower.", "In₀.₅Ga₀.₅As": {"valence": -0.53, "conduction": 0.14}}}, "lowest held charges as the Fermi level rises through the gap of In₀.₅Ga₀.₅As": {"HSE06": ["+2", "+1", "0"], "HISS": ["+2", "+1", "0"], "TASK": ["+2", "+1", "0"], "r²SCAN": ["+1", "0"]}, "charge_transition_levels": [{"charges": "+2/+1", "eV": {"HSE06": 0.11, "HISS": 0.24, "TASK": 0.03, "r²SCAN": -0.14}, "against In₀.₅Ga₀.₅As": {"in the gap": ["HSE06", "HISS", "TASK"], "under the valence edge": ["r²SCAN"]}, "in_HSE06": {"both_charges_can_be_the_lowest": true, "mass_weighted_distortion_angstrom_root_u": 2.6, "from the edges of In₀.₅Ga₀.₅As, eV": {"over_valence": 0.11, "under_conduction": 0.41}, "from the edges of amorphous Al₂O₃, eV": {"over_valence": 3.43, "under_conduction": 2.01}, "at the fixed atoms of charge +2": {"vertical_level_eV": 0.31, "relaxation_energy_eV": 0.2}, "at the fixed atoms of charge +1": {"vertical_level_eV": -0.09, "relaxation_energy_eV": 0.19}, "eV in a cell of twice the area": 0.12}}, {"charges": "+1/0", "eV": {"HSE06": 0.41, "HISS": 0.58, "TASK": 0.4, "r²SCAN": 0.18}, "against In₀.₅Ga₀.₅As": {"in the gap": ["HSE06", "HISS", "TASK", "r²SCAN"]}, "in_HSE06": {"both_charges_can_be_the_lowest": true, "mass_weighted_distortion_angstrom_root_u": 2.9, "from the edges of In₀.₅Ga₀.₅As, eV": {"over_valence": 0.41, "under_conduction": 0.11}, "from the edges of amorphous Al₂O₃, eV": {"over_valence": 3.74, "under_conduction": 1.7}, "at the fixed atoms of charge +1": {"vertical_level_eV": 0.57, "relaxation_energy_eV": 0.16}, "at the fixed atoms of charge 0": {"vertical_level_eV": 0.25, "relaxation_energy_eV": 0.16}, "eV in a cell of twice the area": 0.42}}], "U = E(q+1) + E(q−1) − 2E(q), in eV, by q": {"+1": {"HSE06": 0.3, "HISS": 0.34, "TASK": 0.37, "r²SCAN": 0.32}, "0": {"r²SCAN": 1.01}}, "charge_states": [{"charge": "+2", "formation_energy_eV": {"HSE06": 1.73, "HISS": 1.66, "r²SCAN": 2.1}, "in_HSE06": {"net_spin_moment_mu_B": 0, "atoms": [{"atom": "As263", "bonds_angstrom": {"As44": 2.479, "As32": 2.491, "As23": 2.498, "As35": 2.5}, "bond_angles_degrees": [107.5, 107.5, 108.4, 108.5, 111.8, 113.2], "iao_charge": 0.33}], "new_bonds_angstrom": {"As23–As263": 2.5, "As32–As263": 2.49, "As35–As263": 2.5, "As44–As263": 2.48}, "largest_move_of_a_host_atom_angstrom": {"within 5 Å": 0.11, "beyond": 0.1}, "localised_orbitals": [{"eV": 0.24, "spin": "both", "filling": 0.0, "share_on_the_near_atoms": 0.72, "largest_shares": {"As23": 0.12, "As32": 0.12, "As35": 0.12, "As44": 0.11}}], "included_correction_for_periodic_images_eV": 0.2, "near_atoms_angstrom": {"As263": [-0.04, -0.02, -0.03], "As44": [1.3, -0.03, 2.05], "As32": [-1.45, 2.03, -0.06], "As23": [1.36, 0.0, -2.1], "As35": [-1.43, -2.1, -0.04], "Ga11": [-0.25, 0.25, -4.06], "In42": [2.91, 2.1, 2.01], "In37": [2.91, -2.16, 2.01], "Ga36": [0.0, 4.15, 0.0], "Ga59": [-0.13, -0.03, 4.2], "In48": [-3.04, 2.01, 2.11], "In24": [-2.96, -2.01, -2.22], "Ga34": [0.01, -4.23, -0.02], "In43": [-3.03, -2.09, 2.13], "In21": [-3.03, 1.98, -2.23], "In15": [3.08, 2.06, -2.17], "In18": [3.03, -2.12, -2.24]}}, "change of HSE06's formation energy in a cell of twice the area, eV": -0.01}, {"charge": "+1", "formation_energy_eV": {"HSE06": 1.84, "HISS": 1.9, "r²SCAN": 1.95}, "in_HSE06": {"net_spin_moment_mu_B": 1, "atoms": [{"atom": "As263", "bonds_angstrom": {"As44": 2.542, "As32": 2.553, "As35": 2.556, "As23": 2.61}, "bond_angles_degrees": [106.8, 107.5, 108.1, 108.3, 111.4, 114.7], "iao_charge": 0.25}], "new_bonds_angstrom": {"As23–As263": 2.61, "As32–As263": 2.55, "As35–As263": 2.56, "As44–As263": 2.54}, "largest_move_of_a_host_atom_angstrom": {"within 5 Å": 0.11, "beyond": 0.07}, "hirshfeld_spins": {"As23": 0.18, "As44": 0.14, "As32": 0.13, "As35": 0.12}, "hyperfine_couplings_MHz": [{"atom": "As263", "isotope": "As-75", "isotropic": 2584.7, "principal_values": [2578.7, 2584.3, 2591.2]}, {"atom": "As23", "isotope": "As-75", "isotropic": 274.2, "principal_values": [211.4, 213.8, 397.5]}, {"atom": "As44", "isotope": "As-75", "isotropic": 145.2, "principal_values": [93.3, 96.0, 246.2]}, {"atom": "As35", "isotope": "As-75", "isotropic": 146.2, "principal_values": [102.1, 105.0, 231.5]}], "localised_orbitals": [{"eV": -0.03, "spin": "up", "filling": 1.0, "share_on_the_near_atoms": 0.72, "largest_shares": {"As23": 0.15, "As44": 0.12, "As32": 0.11, "As35": 0.11}}, {"eV": 0.52, "spin": "down", "filling": 0.0, "share_on_the_near_atoms": 0.72, "largest_shares": {"As23": 0.13, "As44": 0.11, "As32": 0.11, "As35": 0.1}}], "included_correction_for_periodic_images_eV": 0.05, "near_atoms_angstrom": {"As263": [-0.03, -0.01, -0.02], "As44": [1.31, -0.03, 2.14], "As32": [-1.49, 2.09, -0.05], "As35": [-1.46, -2.13, -0.02], "As23": [1.41, 0.0, -2.2], "Ga11": [-0.22, 0.25, -4.06], "In42": [2.9, 2.08, 2.02], "In37": [2.9, -2.14, 2.02], "Ga36": [-0.04, 4.14, 0.0], "Ga34": [-0.04, -4.21, -0.01], "In24": [-2.97, -2.02, -2.19], "Ga59": [-0.11, -0.03, 4.22], "In48": [-3.05, 2.03, 2.1], "In21": [-3.04, 2.0, -2.21], "In43": [-3.04, -2.1, 2.11], "In15": [3.08, 2.05, -2.22], "In18": [3.03, -2.11, -2.3]}}, "change of HSE06's formation energy in a cell of twice the area, eV": 0.0}, {"charge": "0", "formation_energy_eV": {"HSE06": 2.25, "HISS": 2.48, "r²SCAN": 2.13}, "in_HSE06": {"net_spin_moment_mu_B": 0, "atoms": [{"atom": "As263", "bonds_angstrom": {"As44": 2.579, "As35": 2.58, "As32": 2.585, "As23": 2.728}, "bond_angles_degrees": [106.1, 107.4, 107.8, 108.0, 109.6, 117.9], "iao_charge": 0.21}], "new_bonds_angstrom": {"As23–As263": 2.73, "As32–As263": 2.58, "As35–As263": 2.58, "As44–As263": 2.58}, "largest_move_of_a_host_atom_angstrom": {"within 5 Å": 0.23, "beyond": 0.11}, "localised_orbitals": [{"eV": 0.29, "spin": "both", "filling": 1.0, "share_on_the_near_atoms": 0.73, "largest_shares": {"As23": 0.18, "As44": 0.12, "As263": 0.1, "As32": 0.1}}], "included_correction_for_periodic_images_eV": 0.0, "near_atoms_angstrom": {"As263": [0.0, 0.0, 0.0], "As44": [1.29, -0.02, 2.23], "As35": [-1.47, -2.12, 0.0], "As32": [-1.51, 2.1, -0.03], "As23": [1.45, 0.0, -2.31], "In42": [2.88, 2.05, 2.03], "Ga11": [-0.18, 0.27, -4.07], "In37": [2.88, -2.1, 2.02], "Ga36": [-0.07, 4.13, 0.0], "Ga34": [-0.06, -4.18, 0.0], "In24": [-2.97, -2.02, -2.16], "In48": [-3.06, 2.05, 2.09], "In21": [-3.03, 2.02, -2.19], "In43": [-3.05, -2.1, 2.11], "Ga59": [-0.09, -0.02, 4.27], "In15": [3.08, 2.04, -2.3], "In18": [3.03, -2.08, -2.38]}}, "change of HSE06's formation energy in a cell of twice the area, eV": 0.0, "higher_forms_without_the_electronic_search": {"r²SCAN": [{"eV_higher": 0.34, "net_spin_moment_mu_B": 0, "new_bonds_angstrom": {"As32–As263": 2.5, "As35–As263": 2.5, "As44–As263": 2.46}}, {"eV_higher": 0.43, "net_spin_moment_mu_B": 0, "new_bonds_angstrom": {"As23–As263": 2.51, "As32–As263": 2.47, "As44–As263": 2.5}}, {"eV_higher": 0.54, "net_spin_moment_mu_B": 0, "new_bonds_angstrom": {"As23–As263": 2.47, "As32–As263": 2.49, "As35–As263": 2.5}}]}}], "HSE06's levels beyond that range, without the electronic search, eV": {"0/−1": 1.41, "0/−2": 1.46}, "agreement_of_the_functionals": {"formation_energies_of_one_sign": "3 of 3"}, "run_times": ["r²SCAN relaxation in our DFT code (262 atoms): 150 s on 16 vCPUs (AMD EPYC).", "search of the defect's forms with the learned potential PET-MAD, 2 runs (262 atoms): 190 to 226 s each on 16 vCPUs (AMD EPYC).", "r²SCAN single point with a search for lower states in our DFT code (262 atoms): 126 s on 32 vCPUs (AMD EPYC).", "r²SCAN rough single points on the proposed forms in our DFT code, 2 runs (262 atoms): 155 to 205 s each on 16 vCPUs (AMD EPYC, Intel Xeon).", "r²SCAN relaxation in our DFT code, 30 runs (262 atoms): 13 to 49 s each on one H100.", "relaxations with a learned potential, and not DFT, 10 runs (262 atoms): 6 to 14 s each on one shared H100.", "r²SCAN single point with a search for lower states in our DFT code, 5 runs (262 atoms): 16 to 20 s each on one H100.", "HSE06 relaxation in our DFT code, 2 runs (262 to 524 atoms): 30 to 64 s each on one H200.", "HSE06 single point with a search for lower states in our DFT code (262 atoms): 59 s on one H200.", "HSE06 relaxation in our DFT code, 10 runs (262 to 524 atoms): 21 to 118 s each on one H100.", "HSE06 single point with a search for lower states in our DFT code, 7 runs (262 atoms): 55 to 63 s each on one H100.", "HISS single point with a search for lower states in our DFT code, 4 runs (262 atoms): 71 to 85 s each on one H100.", "TASK single point with a search for lower states in our DFT code, 3 runs (262 atoms): 16 to 22 s each on one H100.", "TASK single point with a search for lower states in our DFT code (262 atoms): 118 s on 32 vCPUs (AMD EPYC)."]}